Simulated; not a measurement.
{"formula": "Rb2PaUTe4", "space_group": "P2/m", "property": "Bader charges", "method": {"name": "r²SCAN+rVV10, with Bader's analysis of the density", "program": "our DFT code", "known_error": "In our tests on over 100 crystals, our DFT code's and VASP's mean charges of an element differed by 0.01 e in the median, and by about 0.3 e at most, in perchlorates, where our DFT code's match a calculation with all the electrons."}, "notes": ["A Bader charge is not an oxidation state: in a salt it's usually smaller, and in an alloy it also counts how the atoms share the space.", "Our own script averages the atoms' charges, and gives any maximum of the density on a bond between two like atoms of a non-metal or metalloid to those atoms.", "Electrons between the atoms, as in an electride, count as an atom's unless the density has a maximum there.", "The values leave out spin–orbit coupling.", "The remaining notes are on the crystal's structure and ground state.", "Few compounds of Pa have been made, so a missing competing phase is likelier than usual.", "A partly filled 5f shell has several states in r²SCAN, and a calculation can end in one that is up to 0.1 eV per atom above the lowest, with another gap and another ranking of the magnetic orders. In our tests, r²SCAN's volumes for metals with moments on uranium, plutonium or americium ran from 6% too small to 15% too large.", "The ground state's moments on protactinium and uranium are the spins alone, without the orbital moments that spin–orbit coupling brings. The real moments on protactinium and uranium, and their order, may be quite different, and in many such metals they vanish.", "DFT can miss strong correlation in the 5f bands of protactinium and uranium, so the real states at the Fermi level may be quite different.", "r²SCAN+rVV10 can give a metal moments that are too large, or that the real one lacks, and can choose the wrong order."], "caution": "The crystal's structure or ground state is in some doubt; see the notes after the results.", "values": {"mean_charges_e": {"Rb": 0.77, "Pa": 1.77, "U": 1.66, "Te": -1.24}, "mean_basin_volumes_Å3": {"Rb": 29.5, "Pa": 24.8, "U": 24.8, "Te": 48.2}}, "structure": {"cell": {"a": 7.845, "b": 4.473, "c": 8.959, "beta": 106.51}, "sites": [["Rb", "1a", 0, 0, 0], ["Rb", "1e", 0.5, 0.5, 0], ["Pa", "1f", 0, 0.5, 0.5], ["U", "1g", 0.5, 0, 0.5], ["Te", "2m", 0.2351, 0, 0.7092], ["Te", "2n", 0.2606, 0.5, 0.2907]], "relaxed_in": "r²SCAN+rVV10", "starting_structure": "a calculated one from the Alexandria database"}, "ground_state": {"method": "r²SCAN+rVV10", "program": "our DFT code", "energy_above_hull_meV_per_atom": 8, "magnetic_order": "antiferromagnetic", "kind_of_order_is_decided_in_this_method": false}, "notes_on_the_results": {"notes": ["The remaining notes are on the crystal's structure and ground state.", "The magnetic order is undecided, since the lowest states are too close to rank with confidence.", "Spin–orbit coupling takes the ground state's density of states at the Fermi level from 0.29 to 0.37 per eV per atom."]}, "run_times": {"this_property": ["Our DFT code, r²SCAN+rVV10 single point with Bader charges (16 atoms, 160 k-points, spin-polarised): 4.0 min on 16 vCPUs (Intel Xeon)."]}}